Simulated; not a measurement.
{"film": "amorphous Ga₂O₃", "guest": "Mn", "charge": "+2", "method": "Plane-wave PAW DFT in our DFT code, at Γ, in fixed periodic cells with one added atom of the guest. Many starts were proposed by a learned potential, and r²SCAN found every structure here, with a cutoff of 330 eV, coarse grids and a held total spin. Energies are single points at those structures, with a free spin and the program's search for lower electronic states, in r²SCAN, r²SCAN+rVV10 and PBEsol at 570 eV, and in HSE06 and DD-PBE0 at 510 eV. (The cutoffs are smooth, and the program's warnings quote their upper ends, 10% higher.) Another method may prefer another site, spin or path than r²SCAN's. DD-PBE0 is PBE0 with 1/ε∞ of exact exchange, here 0.29. A full shell with a wide gap was tested for a magnetic state only in r²SCAN. There is no spin–orbit coupling, and no thermal or zero-point term. A cell's highest filled and lowest empty Kohn–Sham levels are given where they lie at the guest, shifted for its images, which can put them outside the gap.", "cells": "The film is modelled by 6 periodic cells, with no surface, which were chosen from 8 for a low energy and a wide gap. First the learned potential PET-MAD-S 1.6 quenched them from the melt at a median rate of about 50 K/ps, with springs to keep hot anions from pairing. r²SCAN, in an earlier build of our DFT code, then aged each by keeping whichever of over 100 local disturbances lowered it, and r²SCAN+rVV10 relaxed it to zero stress. This record uses 2 of them.", "check_against_measurements": "This film and charge haven't been checked. In the method's main check, which it missed, singly charged ions' barriers in SiO₂ and As₂Se₃ were about a quarter too low. Six looser comparisons were from 56% too low to 31% too high, and four disputed or doubtful measurements were missed by factors of 2 to 9.", "known_errors": "Cells' barriers scatter by a median 21% of their mean. A missed chain leaves a barrier too high, and a missed site too low. Searched twice as hard from another seed, 11 barriers under 2.8 eV moved by a mean of 7% (37% at worst). Higher ones are usually too high: 11 moved by a mean of 12% (39% at worst), mostly downwards. The RPA, at r²SCAN's structures, differed from 113 full shells' barriers by a mean of 4%, and VASP's r²SCAN from 14 barriers by 1%. In cells four times as large, 9 barriers at charge +1 moved by a mean of 1.4%, and 3 other saddles weren't found again. Real films have rarer and deeper traps, and other defects, than a few small cells do.", "film_alone": {"atoms_in_a_cell": {"Ga": 42, "O": 63}, "density_g_per_cm3": 5.33, "r²SCAN_permittivity_at_Γ_as_a_median_of_three_cells": {"static": 11.27, "optical": 3.47}, "gap_at_Γ_eV": {"r²SCAN": 2.6, "r²SCAN+rVV10": 2.55, "PBEsol": 1.95, "HSE06": 3.78, "DD-PBE0": 4.93}}, "definitions": "A cell's barrier is the highest top on the lowest chain of hops found that takes the guest from its lowest site to a site at least 10 Å away, and counts from the lowest site. The search, in r²SCAN, pulled the guest from the low sites in many directions, ran elastic bands between some of them, converged the saddles that mattered, and relaxed to both sides of each. The other methods were run only at the first site and r²SCAN's one or two highest tops, so they can miss their own highest. It's that atom's own barrier, with no field and no other defect. The charge is the whole cell's, and the barrier has no correction for its images. The film's strain energy is that of its atoms as they stand, with the guest taken away, over the untouched film. Its lasting change compares the last site with the first, each emptied and relaxed. Two of the film's atoms count as bonded up to 0.33 Å over their covalent radii's sum, unless both are Si, Ge, B or P and they share two or more N, O or C neighbours. A bond is listed as broken or made only if their distance also changes by over 0.5 Å, and a metal's contacts with metals, Si or Ge aren't listed.", "this_charge's_mean_energy_over_the_stablest_at_mid-gap_eV": {"r²SCAN": 0.42, "HSE06": 0.35}, "methods_spread_percent_of_r²SCAN's": 12, "methods_agree_on_the_cells'_order": true, "by_cell": {"cell 1": {"search": "9 paths that a learned potential proposed, 231 pulls and 5 bands met 93 sites and 37 converged saddles, in 8,456 force calls, of which the last 4,656 gained little or nothing.", "r²SCAN": {"lowest_site": {"film's_bonds_changed": {"broken": {"Ga–O": 2}, "made": {"Ga–O": 2}}, "neighbours_Å": "O 1.99, O 2.07, O 2.11, O 2.14", "guest's_Bader_charge_e": 1.48, "cell's_moment_μB": 5.0, "guest's_Hirshfeld_moment_μB": 4.54, "highest_filled_level": {"over_the_film's_valence_edge_eV": 0.5, "share_on_the_guest": 0.6}, "film's_strain_energy_eV": 1.98}, "highest_top": {"distance_from_the_lowest_site_Å": 7.0, "film's_bonds_changed_since_then": {"broken": {"Ga–O": 2}, "made": {"Ga–O": 1}}, "neighbours_Å": "O 2.00, O 2.08, O 2.21, O 2.24, O 2.24, Ga 2.42, O 2.54", "guest's_Bader_charge_e": 1.46, "cell's_moment_μB": 5.0, "guest's_Hirshfeld_moment_μB": 4.4, "highest_filled_level": {"over_the_film's_valence_edge_eV": 0.63, "share_on_the_guest": 0.59}, "film's_strain_energy_eV": 3.31}, "hops": [{"top_eV": 0.88, "neighbours_at_the_top_Å": "O 1.97, O 2.13, O 2.14, O 2.16", "next_site_eV": 0.67, "neighbours_there_Å": "O 2.00, O 2.10, O 2.14, O 2.15, O 2.61", "guest_moves_Å": 2.6, "film's_largest_move_Å": 0.9, "lesser_sites_passed": 2}, {"top_eV": 1.65, "neighbours_at_the_top_Å": "O 1.92, O 2.15, O 2.18, O 2.55, O 2.59", "next_site_eV": 1.26, "neighbours_there_Å": "O 1.93, O 2.12, O 2.15, O 2.25", "guest_moves_Å": 2.8, "film's_largest_move_Å": 0.9, "lesser_sites_passed": 1}, {"top_eV": 1.48, "neighbours_at_the_top_Å": "O 2.02, O 2.08, O 2.29", "next_site_eV": 1.1, "neighbours_there_Å": "O 2.10, O 2.12, O 2.23, O 2.27, O 2.56", "guest_moves_Å": 3.4, "film's_largest_move_Å": 0.6, "lesser_sites_passed": 2}, {"top_eV": 1.45, "neighbours_at_the_top_Å": "O 2.07, O 2.17, O 2.24, O 2.25, O 2.63", "next_site_eV": 0.8, "neighbours_there_Å": "O 2.07, O 2.07, O 2.17, O 2.25", "guest_moves_Å": 1.0, "film's_largest_move_Å": 1.2}, {"top_eV": 3.37, "neighbours_at_the_top_Å": "O 1.97, O 2.09, O 2.10, O 2.11, O 2.16, O 2.42, Ga 2.58", "next_site_eV": 1.03, "neighbours_there_Å": "O 2.08, O 2.09, O 2.10, O 2.14, O 2.25, O 2.35", "guest_moves_Å": 5.0, "film's_largest_move_Å": 1.4}, {"top_eV": 3.46, "neighbours_at_the_top_Å": "O 2.00, O 2.08, O 2.21, O 2.24, O 2.24, Ga 2.42, O 2.54", "next_site_eV": 0.0, "neighbours_there_Å": "O 1.99, O 2.07, O 2.11, O 2.14", "guest_moves_Å": 7.4, "film's_largest_move_Å": 0.7, "lesser_sites_passed": 2}], "film's_bonds_changed_at_the_end": "none", "lasting_change_in_the_film_eV": 0.0}}}, "doubts": ["Some of these results are doubtful; see the notes after them."], "notes_on_the_results": {"doubts": ["In cell 2 the guest leaves the film damaged, so a lower way probably exists, which may be a collective one.", "The search in cell 2 was still finding lower chains or sites near its end."]}, "run_times": ["further relaxations at one charge, in r²SCAN at the searches' cutoff, in our DFT code, 2 runs (106 atoms): 103 to 110 s each on one H100.", "a stretch of the search for hops, in r²SCAN at the searches' cutoff, in our DFT code, 5 runs (106 atoms): 566 to 1,244 s each on one H100.", "searches for saddles and their ends with a learned potential, and not DFT, 4 runs (106 atoms): 191 to 507 s each on one shared H100.", "saddles from proposed paths, in r²SCAN at the searches' cutoff, in our DFT code, 2 runs (106 atoms): 170 to 281 s each on one H100.", "single points in r²SCAN, with the search for lower states, in our DFT code, 8 runs (105 to 106 atoms): 102 to 777 s each on 8 vCPUs (AMD EPYC 9755).", "single points in r²SCAN, then r²SCAN+rVV10, then PBEsol, with the search for lower states, in our DFT code, 5 runs (106 atoms): 254 to 306 s each on 8 vCPUs (AMD EPYC 9755).", "single points in HSE06, then DD-PBE0, with the search for lower states, in our DFT code, 5 runs (106 atoms): 30 to 36 s each on one H100.", "relaxations of the film with the guest taken out, in r²SCAN at the searches' cutoff, in our DFT code, 2 runs (105 atoms): 141 to 157 s each on 4 vCPUs (AMD EPYC 9755).", "bands that could complete a lower chain, in r²SCAN at the searches' cutoff, in our DFT code (106 atoms): 62 s on one H100."]}